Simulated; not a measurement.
{"material": "amorphous SiO₂/largely crystalline HfO₂ with an oxide layer of 75% Tb and 25% Y", "family": "dipole layers between amorphous silica and largely crystalline hafnia", "design": {"dopant": "Tb", "codopant": "Y", "share": 25}, "added_cations_1e14_per_cm2": {"Tb": 5.44, "Y": 1.81}, "method": "Learned potentials made this structure. NEP89 quenched the two films, and PET-MAD relaxed them, and then, with every mass set to 25 u, melted the middle of the stack at 5000 K, held it at 3200 K for 4.5 ps, cooled it to 1400 K in 9 ps and then to 100 K, and relaxed it. r²SCAN in our DFT code at 500 eV (PAW, Γ point, dipole correction) then relaxed it for up to 12 steps, towards 0.12 eV/Å. Atoms tagged 0 stayed where the potentials put them, and those tagged 2 moved as one body. The undoped stacks' and crystalline oxides' values were calculated beforehand in our DFT code, with the same PAW files. A threshold shift is the vacuum step of a blank, which is the same stack with a layer of HfO₂, less this stack's. The learned potential is poor for open 4f shells, so it melted Y in place of Tb, and only the DFT relaxation tells the two apart. There Tb is trivalent, with its 4f electrons held in the core, so their levels are left out of the gap.", "check_against_measurements": "This method missed its check: for six elements, differences between mean shifts were 0.32 V off, where 0.25 was allowed and predicting no change gives 0.44. That supports a large change's direction, and not its size. The other quantities are unchecked. No measured shift was compared for Tb. Measured with Y alone, in other stacks: −0.14 V for 0.1 nm of its oxide, and −0.22 V for 0.7 nm (Zheng et al., IEEE Transactions on Electron Devices, 2022).", "limits": "There is no silicon channel, gate metal or fixed charge, and the layer was put at the interface by hand. The potentials have no explicit long-range electrostatics. PET-MAD's energies favour large dipoles more than r²SCAN's do, so it probably exaggerates differences between layers. The slab's free faces can set its gap. The melt's height is fixed by an assumed volume for each oxide, which the added thickness mostly repeats.", "note": "This is one small glass. Its step scatters from glass to glass by 0.6 to 1.2 V, depending on the layer, so only the mean of many is a prediction. A state's shares are as our DFT code divides it among the atoms, and another division would give other shares.", "caution": "Some of these results are doubtful; see the notes after them.", "zero_of_the_shifts": "The blank only adds HfO₂ to HfO₂, which should shift nothing, yet its vacuum step lies 0.26 ± 0.05 V from that of the stack with no layer, for an unknown cause. So the zero of these shifts is unsure by about that much, and those from the blank were mostly more negative than the measured ones.", "threshold_shift_of_all_cells_V": {"mean": -0.45, "standard_error": 0.07, "cells": 126, "mean_from_the_stack_with_no_layer": -0.193}, "r2SCAN": {"vacuum_step_hafnia_less_silica_eV": -2.387, "slab_gap_eV": 3.016, "highest_filled_state_shares": {"O": 0.94, "Si": 0.05, "Hf": 0.0, "Y": 0.0, "Tb": 0.01}, "lowest_empty_state_shares": {"O": 0.4, "Si": 0.0, "Hf": 0.6, "Y": 0.0, "Tb": 0.0}, "threshold_shift_V": 0.747, "largest_force_left_eV_per_angstrom": 0.111, "dopants": {"Tb": {"effective_coordination_number": 4.83, "oxygen_bond_angstrom": 2.266, "share_of_its_oxygens_on_Si": 0.64, "share_of_its_oxygens_on_Hf": 0.36}, "Y": {"effective_coordination_number": 3.59, "oxygen_bond_angstrom": 2.144, "share_of_its_oxygens_on_Si": 0.62, "share_of_its_oxygens_on_Hf": 0.12}}, "Si_O_Si_bridges": 36, "oxygens_on_one_Si": 24, "O_O_bonds": 0}, "HSE06_on_that_structure": {"vacuum_step_hafnia_less_silica_eV": -2.527, "slab_gap_eV": 4.095}, "structure_from_the_learned_potentials": {"cell_angstrom": [10.5, 10.5, 29.0], "elements": "O O Si O Si O Si O O O O Si O Si O O Si O O O O O O Si O O O O Si O O O Si Si Si O O Si O O Si O Si O O Si Si O O Si O Si Si O Si Si O O O O O O O O O O O Si O O Si Si O O Hf Hf O O O Hf Hf O O O O Hf Hf O Hf O Hf Hf O O O O O O O Hf Hf O O O O O O O O O Hf Hf O O O Hf Hf O O Hf O Hf O O O O Hf O Hf Hf O Hf Hf O O O O O Hf O Hf O O O O O Y O O O Tb O Tb O O O Tb O O Tb Tb Y O Tb", "tags": "00001100111011010101000000110000100001011011001110101111010001100100101011122122111212212221211121221111211112211212122221222111222112221212122111111111111111111111", "positions_angstrom": [[2.664, 7.051, 7.43], [5.564, 3.476, 7.902], [6.219, 0.589, 6.931], [2.446, 10.055, 8.841], [3.856, 8.967, 16.346], [6.655, 9.731, 9.967], [6.163, 3.412, 6.401], [1.375, 8.033, 5.397], [8.319, 5.929, 14.413], [7.032, 6.93, 10.164], [1.573, 2.743, 16.754], [8.824, 4.387, 7.219], [4.292, 8.42, 17.86], [8.651, 0.785, 15.465], [7.292, 1.156, 8.044], [2.858, 9.716, 13.085], [5.41, 6.345, 5.908], [3.856, 6.974, 9.836], [6.736, 7.254, 5.598], [9.126, 10.204, 9.372], [0.376, 8.959, 7.649], [8.032, 5.595, 7.899], [9.531, 3.603, 8.459], [0.558, 3.048, 8.481], [3.46, 4.846, 8.48], [6.916, 9.828, 6.197], [6.571, 4.056, 16.157], [7.35, 1.714, 10.484], [0.179, 8.973, 6.05], [4.008, 6.889, 5.213], [3.392, 2.081, 8.502], [5.607, 4.732, 5.584], [1.105, 3.195, 11.584], [7.649, 8.38, 6.389], [3.836, 6.4, 8.357], [9.908, 4.815, 6.078], [5.872, 1.86, 5.934], [8.346, 1.288, 18.471], [5.21, 6.528, 7.506], [0.73, 8.995, 10.429], [6.175, 2.602, 11.258], [7.77, 8.082, 7.999], [6.698, 8.46, 10.992], [9.595, 7.375, 9.422], [9.162, 8.438, 5.751], [3.307, 0.58, 7.879], [8.147, 6.866, 8.93], [6.941, 3.88, 11.963], [2.426, 4.163, 11.888], [0.934, 4.253, 5.973], [0.856, 1.939, 12.499], [4.21, 3.451, 8.765], [7.665, 0.436, 9.482], [0.085, 4.486, 12.119], [10.23, 8.942, 9.199], [3.136, 2.629, 16.202], [0.987, 2.714, 5.351], [4.975, 3.455, 10.298], [1.383, 4.032, 7.502], [1.86, 5.415, 5.34], [4.829, 0.07, 7.627], [1.03, 2.956, 10.006], [7.88, 8.553, 12.05], [2.594, 0.757, 6.424], [7.766, 3.491, 6.42], [8.33, 0.198, 19.665], [0.278, 0.039, 5.544], [2.464, 6.873, 5.81], [5.25, 8.193, 11.634], [0.528, 1.597, 7.733], [1.519, 5.392, 12.504], [1.073, 1.298, 6.203], [4.846, 5.714, 13.337], [3.284, 4.196, 15.757], [8.751, 5.478, 19.695], [2.347, 8.811, 23.366], [0.877, 8.814, 21.972], [9.94, 8.96, 18.037], [8.848, 8.822, 21.765], [2.349, 1.809, 23.365], [8.495, 8.74, 19.525], [1.736, 9.064, 18.776], [7.181, 5.119, 18.457], [1.201, 0.062, 23.786], [8.59, 2.097, 14.507], [2.348, 5.307, 23.363], [10.265, 3.56, 22.25], [4.892, 3.487, 19.978], [7.602, 5.313, 23.35], [3.646, 7.06, 23.736], [5.011, 7.062, 22.26], [3.652, 1.811, 19.645], [3.645, 0.06, 23.741], [7.349, 2.501, 18.822], [7.968, 10.03, 14.744], [2.308, 9.683, 16.269], [8.848, 1.812, 21.768], [6.627, 6.782, 16.468], [0.88, 5.31, 21.967], [5.009, 0.061, 22.262], [3.322, 5.233, 19.607], [4.163, 2.364, 17.534], [4.729, 7.034, 20.101], [2.247, 6.901, 19.72], [3.594, 8.815, 21.78], [9.86, 4.315, 15.893], [10.038, 7.098, 20.108], [4.412, 0.005, 20.055], [9.981, 1.557, 18.334], [6.123, 8.813, 21.966], [5.012, 3.561, 22.26], [1.226, 4.9, 16.063], [9.995, 3.835, 20.003], [6.126, 1.81, 21.973], [1.143, 6.898, 16.369], [10.267, 7.062, 22.248], [0.721, 7.22, 18.332], [8.898, 7.065, 23.718], [6.455, 0.06, 23.785], [7.6, 8.813, 23.352], [8.851, 5.314, 21.765], [6.077, 7.069, 18.435], [1.201, 3.562, 23.786], [8.897, 0.064, 23.728], [3.597, 1.808, 21.779], [3.186, 1.613, 14.949], [0.791, 10.441, 17.554], [2.362, 3.434, 19.988], [7.603, 1.81, 23.356], [10.263, 0.064, 22.253], [3.646, 3.557, 23.736], [3.447, 8.661, 19.688], [0.845, 3.054, 18.745], [6.126, 5.313, 21.966], [6.456, 3.565, 23.781], [1.204, 7.059, 23.781], [4.598, 5.325, 18.034], [8.896, 3.563, 23.721], [8.144, 5.402, 16.368], [3.597, 5.308, 21.779], [5.906, 3.596, 18.025], [0.879, 1.813, 21.971], [6.457, 7.064, 23.779], [7.444, 7.008, 20.038], [5.396, 1.637, 12.271], [6.963, 8.786, 18.357], [4.667, 0.285, 13.765], [4.924, 9.928, 15.689], [9.407, 6.163, 17.864], [0.206, 8.927, 13.934], [4.944, 5.698, 15.37], [1.913, 1.187, 18.852], [8.634, 3.92, 13.438], [1.921, 6.866, 12.068], [3.743, 7.577, 15.487], [1.486, 5.013, 18.174], [1.958, 7.777, 14.189], [7.946, 0.917, 16.94], [1.448, 5.502, 14.119], [5.218, 5.795, 11.371], [2.786, 8.816, 10.658], [8.671, 8.24, 13.932], [10.293, 0.485, 15.802], [1.202, 0.432, 14.01]]}, "structure_after_r2SCAN": {"cell_angstrom": [10.5, 10.5, 29.0], "elements": "O O Si O Si O Si O O O O Si O Si O O Si O O O O O O Si O O O O Si O O O Si Si Si O O Si O O Si O Si O O Si Si O O Si O Si Si O Si Si O O O O O O O O O O O Si O O Si Si O O Hf Hf O O O Hf Hf O O O O Hf Hf O Hf O Hf Hf O O O O O O O Hf Hf O O O O O O O O O Hf Hf O O O Hf Hf O O Hf O Hf O O O O Hf O Hf Hf O Hf Hf O O O O O Hf O Hf O O O O O Y O O O Tb O Tb O O O Tb O O Tb Tb Y O Tb", "tags": "00001100111011010101000000110000100001011011001110101111010001100100101011122122111212212221211121221111211112211212122221222111222112221212122111111111111111111111", "positions_angstrom": [[2.664, 7.051, 7.43], [5.564, 3.476, 7.902], [6.219, 0.589, 6.931], [2.446, 10.055, 8.841], [3.723, 9.227, 16.122], [6.616, 9.779, 9.929], [6.163, 3.412, 6.401], [1.375, 8.033, 5.397], [8.208, 6.008, 14.157], [7.047, 6.963, 10.138], [1.393, 2.861, 16.465], [8.824, 4.387, 7.219], [4.13, 8.599, 17.603], [8.449, 0.898, 15.22], [7.292, 1.156, 8.044], [2.76, 9.873, 12.858], [5.41, 6.345, 5.908], [3.905, 7.001, 9.82], [6.736, 7.254, 5.598], [9.113, 10.22, 9.361], [0.376, 8.959, 7.649], [8.032, 5.595, 7.899], [9.531, 3.603, 8.459], [0.558, 3.048, 8.481], [3.46, 4.846, 8.48], [6.916, 9.828, 6.197], [6.353, 4.222, 15.897], [7.372, 1.755, 10.471], [0.179, 8.973, 6.05], [4.008, 6.889, 5.213], [3.392, 2.081, 8.502], [5.607, 4.732, 5.584], [0.935, 3.385, 11.492], [7.649, 8.38, 6.389], [3.836, 6.4, 8.357], [9.908, 4.815, 6.078], [5.872, 1.86, 5.934], [8.173, 1.45, 18.201], [5.21, 6.528, 7.506], [0.704, 9.068, 10.43], [6.192, 2.67, 11.194], [7.77, 8.082, 7.999], [6.736, 8.5, 10.935], [9.62, 7.381, 9.406], [9.162, 8.438, 5.751], [3.307, 0.58, 7.879], [8.174, 6.872, 8.918], [6.932, 3.989, 11.842], [2.312, 4.229, 11.851], [0.934, 4.253, 5.973], [0.357, 2.354, 12.558], [4.21, 3.451, 8.765], [7.665, 0.458, 9.474], [0.008, 4.797, 11.717], [10.223, 8.966, 9.192], [2.953, 2.778, 15.898], [0.987, 2.714, 5.351], [4.96, 3.474, 10.279], [1.383, 4.032, 7.502], [1.86, 5.415, 5.34], [4.829, 0.07, 7.627], [1.044, 2.879, 9.992], [8.012, 8.636, 11.872], [2.594, 0.757, 6.424], [7.766, 3.491, 6.42], [8.204, 0.37, 19.41], [0.278, 0.039, 5.544], [2.464, 6.873, 5.81], [5.34, 8.24, 11.68], [0.528, 1.597, 7.733], [1.44, 5.566, 12.267], [1.073, 1.298, 6.203], [4.508, 5.825, 13.159], [3.068, 4.354, 15.464], [8.575, 5.663, 19.384], [2.134, 9.011, 23.054], [0.664, 9.014, 21.66], [9.776, 9.135, 17.725], [8.634, 9.022, 21.453], [2.136, 2.01, 23.053], [8.324, 8.921, 19.203], [1.557, 9.267, 18.493], [7.0, 5.272, 18.19], [0.988, 0.263, 23.475], [8.341, 2.228, 14.321], [2.135, 5.508, 23.051], [10.052, 3.761, 21.938], [4.695, 3.691, 19.679], [7.389, 5.513, 23.038], [3.433, 7.26, 23.424], [4.798, 7.262, 21.948], [3.46, 2.002, 19.34], [3.432, 0.261, 23.429], [7.169, 2.66, 18.541], [7.773, 10.139, 14.497], [2.154, 9.88, 16.013], [8.635, 2.012, 21.456], [6.527, 6.95, 16.186], [0.667, 5.51, 21.655], [4.796, 0.262, 21.951], [3.134, 5.421, 19.29], [3.97, 2.554, 17.238], [4.542, 7.225, 19.804], [2.066, 7.093, 19.41], [3.38, 9.016, 21.468], [9.713, 4.421, 15.658], [9.856, 7.288, 19.798], [4.221, 0.202, 19.762], [9.796, 1.75, 18.045], [5.91, 9.013, 21.655], [4.799, 3.761, 21.948], [1.063, 5.05, 15.788], [9.81, 4.03, 19.703], [5.912, 2.01, 21.661], [1.056, 7.059, 16.102], [10.054, 7.262, 21.937], [0.553, 7.418, 18.032], [8.685, 7.265, 23.406], [6.242, 0.26, 23.473], [7.387, 9.013, 23.04], [8.638, 5.514, 21.453], [5.919, 7.262, 18.141], [0.988, 3.762, 23.475], [8.684, 0.265, 23.416], [3.384, 2.009, 21.467], [3.017, 1.761, 14.652], [0.62, 10.641, 17.267], [2.178, 3.625, 19.697], [7.39, 2.011, 23.044], [10.05, 0.265, 21.941], [3.432, 3.757, 23.424], [3.26, 8.851, 19.395], [0.663, 3.242, 18.452], [5.912, 5.513, 21.654], [6.243, 3.765, 23.469], [0.991, 7.259, 23.469], [4.42, 5.528, 17.719], [8.683, 3.763, 23.409], [7.97, 5.506, 16.079], [3.384, 5.508, 21.468], [5.725, 3.76, 17.75], [0.666, 2.013, 21.659], [6.244, 7.264, 23.468], [7.262, 7.199, 19.726], [5.408, 1.736, 12.221], [6.804, 8.983, 18.034], [4.626, 0.338, 13.575], [4.778, 10.285, 15.615], [9.244, 6.336, 17.555], [0.112, 9.092, 13.796], [4.763, 5.876, 15.172], [1.723, 1.378, 18.586], [8.724, 3.972, 13.208], [1.926, 7.009, 11.864], [3.712, 7.883, 15.196], [1.327, 5.178, 17.887], [1.874, 7.933, 13.97], [7.763, 1.01, 16.703], [1.165, 5.692, 13.86], [5.249, 5.819, 11.284], [2.79, 8.867, 10.619], [8.608, 8.342, 13.805], [10.1, 0.638, 15.536], [1.07, 0.602, 13.772]]}, "notes_on_the_results": {"known_limit": "Where our DFT code holds a lanthanide's 4f shell in the core, it uses pslibrary's PAW files with an added f projector. That projector was set by agreement with VASP, so a repeat in VASP isn't wholly independent. "}, "run_times": ["melt and quench of 2 cells with the learned potential PET-MAD, 64 runs (164 atoms): 2,499 to 4,549 s each on 4 vCPUs (AMD EPYC, Intel Xeon).", "r²SCAN relaxation in our DFT code, 127 runs (164 atoms): 147 to 1,082 s each on 16 vCPUs (AMD EPYC, Intel Xeon).", "HSE06 single point in our DFT code, 4 runs (164 atoms): 562 to 1,181 s each on 16 vCPUs (AMD EPYC, Intel Xeon)."]}